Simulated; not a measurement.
{"formula": "Ca2AgAl", "space_group": "P4/mmm", "property": "optical response and colour of a metal", "method": {"name": "r²SCAN", "program": "dft", "known_error": "In our tests on 21 metals, its reflectance near 633 nm missed the measured one by 4 percentage points in the median, but by 19 to 28 in copper, TiN and AuAl₂, and in an earlier test by 38 in VN."}, "notes": ["The spectrum is that of independent particles, without local fields or spin–orbit coupling. The free electrons' damping isn't calculated, but taken as 0.1 eV. The transitions between bands are smeared by 0.1 eV, and their lifetimes, which would smooth peaks and dips, are left out.", "A reflectance is a flat surface's at normal incidence, and the colour is that of its mirror reflection in daylight. They and ε are means over polarisations. The film is free-standing and has that mean ε, and the sunlight is AM1.5G. The sphere is far smaller than the wavelength, and a value for a range is a mean over photon energy. The dip is the lowest clear local minimum from 390 to 750 nm, and its place is only rough.", "r²SCAN puts the filled d bands of Ag too high, so any transitions from them begin too low, in a true metal by some tenths of an eV.", "The lowest plasmon is taken as the first energy at which ε₁ rises through zero with an ε₂ under 2, or under 5 if that zero is sharp. The strongest peak of energy loss can lie far higher. Over 8 eV ε₁ often grazes zero, so the plasmon can be many eV wide, and another zero could have counted. Its energy hasn't been tested against measurement."], "structure": {"cell": {"a": 5.296, "c": 3.629}, "sites": [["Ca", "2e", 0, 0.5, 0.5], ["Ag", "1a", 0, 0, 0], ["Al", "1c", 0.5, 0.5, 0]], "relaxed_in": "r²SCAN", "starting_structure": "a calculated one from the Alexandria database"}, "values": {"unscreened_plasma_energy_of_free_electrons_eV": 5.72, "least_unscreened_plasma_energy_over_polarisations_eV": 5.51, "polarisation_of_plasmon_and_onset": "none, as they are those of the mean ε", "lowest_plasmon_eV": 10.65, "interband_onset_eV": null, "reflectance_percent": {"450 nm": 50, "550 nm": 44, "633 nm": 51, "650 nm": 55}, "permittivity_at_633_nm": {"ε1": -1.7, "ε2": 7.8}, "dip_in_reflectance": {"wavelength_nm": 580, "reflectance_percent": 42}, "interband_ε2": {"0.5 eV": 30, "0.75 eV": 25, "1 eV": 9.3, "1.25 eV": 5.2, "1.5 eV": 4.6, "2 eV": 8.0, "3 eV": 7.4, "5 eV": 3.6}, "plasmonic_quality_−ε1/ε2_at_633_nm": 0.22, "colour_CIELAB": {"L*": 73, "a*": 3, "b*": -5, "C*": 6}, "sunlight_absorbed_by_an_opaque_piece_percent": 35, "daylight_through_a_10_nm_film_percent": 41, "width_of_hyperbolic_range_eV": 0.0, "absorption_of_a_small_sphere_in_water_um2_per_um3": {"400 to 700 nm": 30, "700 to 1350 nm": 8.9}, "mean_interband_ε2_from_800_to_2500_nm": 13}, "ground_state": {"method": "r²SCAN", "program": "dft", "energy_above_hull_meV_per_atom": 76, "magnetic_order": "none"}, "notes_on_the_results": {"notes": ["The free electrons' plasma energy is 5.72 eV (5.8 across c and 5.5 along c). With the transitions between bands, the lowest plasmon lies at 10.65 eV, where the mean ε₁ rises through zero and ε₂, with the free electrons' part, is 0.34.", "Up to 8 eV, the mean ε₂ of the transitions between bands has local peaks of 10 at 2.4 eV and 3.2 at 7.4 eV. It is already over 1 at 0.3 eV, the lowest energy that is looked at, so no onset is given. A clear window, in which it stays under 1 just above the plasmon, is looked for only where the plasmon lies under 5 eV.", "At 633 nm, by axis, ε is −3.8 + 4.6i across c and 2.4 + 14i along c. Depending on the polarisation, it reflects 54% across c and 45% along c, a contrast of 9 points.", "Between 0.5 and 5 eV, a small sphere of it in water absorbs with its most prominent peak at 1.96 eV, where its cross-section for each volume is 34 μm² per μm³ and ε is −3.8 + 4.6i for the polarisation that absorbs most. By 5 eV that cross-section has risen further, to 123. The sphere's plasmon needs ε₁ near −3.5 and a small ε₂.", "From 7.01 eV to 7.37 eV, ε₁ is negative for one polarisation and positive for another, and that is the widest of several such stretches. But to count as hyperbolic it has to be larger in size than ε₂ in both, and no such range is 0.05 eV wide. Within that stretch it comes nearest at 7.16 eV, where ε is −0.33 + 2.5i across c and 0.34 + 2.5i along c.", "The remaining notes are on the crystal's structure and ground state.", "The crystal's relaxation began in space group Pmm2 with 4 atoms in the primitive cell, and ended within 0.03 Å of the higher symmetry of space group P4/mmm."]}, "run_times": {"this_property": ["r²SCAN single point with independent-particle optics (4 atoms, 588 k-points, 294-point k-mesh for the optics, 61 bands, k·p interpolation between the k-points): 47 s on 4 vCPUs (Intel Xeon)."]}}